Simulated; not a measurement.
{"material": "NiBi", "family": "alloyed compounds of solder joints and wire bonds", "design": {"compound": "NiBi", "pad_additive": "none", "pad_percent": 40, "solder_additive": "none", "solder_percent": 20}, "formula": "NiBi", "started_from": "a structure of the plain compound from a list of calculated crystals, which a learned potential may have relaxed", "space_group_of_that_start": "P6_3/mmc", "method": "r²SCAN, at 0 K, with the cell and atoms relaxed and without spin–orbit coupling", "check_against_measurements": {"summary": "For plain compounds the change of volume passed its check against diffraction, where differences between two missed by 1.6 percentage points (root mean square, 106 crystals), or 2.1 for those of Fe and Co (19). So did an additive's effect on it in alloys without Fe or Co, missing by 0.8 in 10 series. The heat was compared with calorimetry on 52 crystals, and on 11 additions, whose effects it missed by 3.7 kJ for each mole of atoms, against a bar of 2.5, and the energy above rivals is unchecked.", "properties": {"change of volume": {"bar": "missed, with an error in an additive's effect of 1.01 percentage points in alloys with Fe or Co, the only ones that missed, against a bar of 1 and 1.7 for predicting no change", "least_change_taken_as_resolved": "2.2 percentage points"}, "heat of reaction": {"bar": "missed, with an error in a change of 11 kJ for each mole of atoms, against a bar of 8 and 27 for predicting no change", "least_change_taken_as_resolved": "11.1 kJ/mol of atoms"}}}, "warnings": "The compound is in the lowest of the ordered structures that were tried, which isn't always the one that is known, and it may form only when hot or under pressure. Most measured compounds of Cu, Ni, Fe and Co give out more heat than is calculated, so a positive heat needn't mean that one doesn't form. The rivals are the elements and a list of binary compounds, calculated in the same way, with no solid solutions or ternary compounds. Phonons aren't tested.", "volume_change_on_forming_from_the_solid_elements_percent": -18.82, "heat_of_formation_kJ_per_mole_of_atoms": 2.27, "energy_above_its_rivals_kJ_per_mole_of_atoms": 2.27, "rivals_lowest_mixture_by_shares_of_the_atoms": {"Ni": 0.5, "Bi": 0.5}, "largest_move_of_an_atom_on_relaxing_angstrom": 0.0, "largest_strain_of_the_cells_shape_percent": 0.6, "passes_the_test_of_stability": true, "test_of_stability": "On relaxing, no atom moves by over 0.6 Å and the cell's shape strains by at most 12%. The crystal also lies at most 5 kJ for each mole of atoms above its rivals, or, if the compound without additives already lies above its own rivals, at most 5 kJ more than that.", "volume_cubic_angstrom_per_atom": 19.229, "density_g_per_cm3": 11.558, "structure_before_relaxing": {"cell_angstrom": [[4.1569, 0.0, 0.0], [-2.0785, 3.6, 0.0], [0.0, 0.0, 5.2436]], "symbols": ["Ni", "Ni", "Bi", "Bi"], "fractional_positions": [[0.0, 0.0, 0.5], [0.0, 0.0, 0.0], [0.33333, 0.66667, 0.25], [0.66667, 0.33333, 0.75]]}, "structure_after_relaxing": {"cell_angstrom": [[4.1174, 0.0, 0.0], [-2.0587, 3.5658, 0.0], [0.0, 0.0, 5.2389]], "symbols": ["Ni", "Ni", "Bi", "Bi"], "fractional_positions": [[0.0, 0.0, 0.5], [0.0, 0.0, 0.0], [0.33333, 0.66667, 0.25], [0.66667, 0.33333, 0.75]]}, "unused_percentage": "Where the design's additive is \"none\", nothing is added, and the percentage beside it has no effect.", "run_times": ["r²SCAN relaxation of the cell, 2 runs (4 atoms): 45 to 102 s each on 4 vCPUs (AMD EPYC).", "r²SCAN bands in the DFT code (4 atoms): 7 s on 16 vCPUs (AMD EPYC)."]}